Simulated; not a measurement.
{"formula": "Ho2ZnS4", "space_group": "Pnma", "property": "elastic stiffness", "method": {"name": "r²SCAN, from the stresses under strains of about 1% with the atoms relaxed, at 0 K", "program": "our DFT code", "known_error": "In our tests of r²SCAN on semiconductors and insulators without moments, the bulk modulus was typically 6% from the measured one (167 crystals), and the shear modulus 4%, mostly too high (57)."}, "notes": ["The constants are the independent ones, in Voigt's notation, with x along a and y in the plane of a and b.", "The first three moduli are a polycrystal's, as Hill's means of Reuss's and Voigt's bounds, and they give the sound speeds and the Debye temperature. The hydrostatic bulk modulus is a single crystal's, in the limit of zero pressure. The minimum conductivity is Cahill's estimate of what vibrations alone would carry in the same solid fully disordered, at high temperature, and isn't the crystal's.", "An elastically stable crystal can still have unstable vibrations.", "With 4f held in the core, any softening from those electrons' order or their response to a strain is left out. In our tests on 19 such crystals of trivalent lanthanides, eight of them elements, the bulk modulus was typically 4% from the measured one.", "The remaining notes are on the crystal's structure and ground state.", "Ho is calculated as trivalent, with its 4f electrons held in the core, so their moment and levels are left out. Its PAW file is pslibrary's, regenerated with an added f projector that was set by agreement with VASP.", "The gap in r²SCAN is usually too narrow, but the 4f levels that are left out, above all Pr's and Tb's, can really lie inside a wide gap, and make the real one narrower still."], "caution": "The crystal's structure or ground state is in some doubt; see the notes after the results.", "values": {"bulk_modulus_GPa": 73.0, "shear_modulus_GPa": 31.1, "young_modulus_GPa": 81.8, "poisson_ratio": 0.31, "elastically_stable": true, "elastic_constants_GPa": {"C11": 104, "C12": 52.3, "C13": 52.9, "C22": 113, "C23": 52.8, "C33": 126, "C44": 32.6, "C55": 32.1, "C66": 29.8}, "density_g_per_cm3": 5.26, "hydrostatic_bulk_modulus_GPa": 72.8, "bulk_modulus_bounds_GPa": [72.8, 73.2], "shear_modulus_bounds_GPa": [31.0, 31.2], "universal_anisotropy_index": 0.04, "bulk_over_shear_modulus": 2.34, "young_moduli_along_x_y_z_GPa": [72.0, 80.1, 90.9], "linear_compressibilities_along_x_y_z_per_TPa": [5.38, 4.59, 3.76], "longitudinal_sound_speed_km_per_s": 4.67, "transverse_sound_speed_km_per_s": 2.43, "mean_sound_speed_km_per_s": 2.72, "debye_temperature_K": 283, "minimum_lattice_thermal_conductivity_W_per_m_K": 0.64}, "structure": {"cell": {"a": 13.429, "b": 7.833, "c": 6.285}, "sites": [["Ho", "4a", 0, 0, 0], ["Ho", "4c", 0.2339, 0.25, 0.4948], ["Zn", "4c", 0.4082, 0.25, 0.9113], ["S", "4c", 0.0696, 0.25, 0.7427], ["S", "4c", 0.4098, 0.25, 0.2741], ["S", "8d", 0.1681, 0.5143, 0.2448]], "relaxed_in": "r²SCAN", "starting_structure": "a calculated one from the Materials Project"}, "ground_state": {"method": "r²SCAN", "program": "our DFT code", "energy_above_hull_meV_per_atom": 16, "magnetic_order_without_4f_moments": "none"}, "notes_on_the_results": {"notes": ["The remaining notes are on the crystal's structure and ground state.", "Learned potentials relaxed some other structures of this formula and put them higher, and DFT didn't calculate them, so one may still be lower."]}, "run_times": {"this_property": ["Our DFT code, r²SCAN relaxation in a fixed cell for the elastic constants, 7 runs (28 atoms, 36 k-points): from 19 s (2 steps) to 42 s (4 steps) on 16 vCPUs, summing to 3.2 min."]}}